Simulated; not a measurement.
{"formula": "ScNi3Si2", "space_group": "C2/m", "property": "relaxed structure and formation energy", "method": {"name": "r²SCAN", "program": "dft", "known_error": "On magnetic metals in our tests, it missed measured formation enthalpies by 0.08 eV per atom and volumes by 2% on average. Its competing phases and elements may have used any of our builds. Put on one zero, their energies agreed within 0.13 meV per atom in nine of ten, but about one magnetic run in fifty ended in another state."}, "notes": ["A learned potential took the relaxation's first steps, and DFT finished it. No distortion of lower symmetry was looked for, except any that an order of spins or orbitals brings, so the crystal may be unstable against one.", "The hull is built from a list of measured and predicted phases of these elements, in the same method. Most of those were relaxed by a learned potential and then loosely by DFT, which in a few left the potential's cell as it was.", "In our tests the cohesive energies of 22 transition metals missed by 0.4 eV per atom on average, and a compound carries its elements' errors in proportion.", "The states at the Fermi level are averaged over about 0.1 eV.", "A label such as Sc1 counts that element's sites, in the structure's order.", "The formation energy is relative to hcp Sc (ferromagnetic in r²SCAN, unlike the real metal; the moments lower that metal by about 40 meV per Sc atom), ferromagnetic fcc Ni and diamond Si.", "Our list of phases has no other structure of this formula, so none was compared."], "caution": "Some of these results are doubtful; see the notes after them.", "values": {"formation_energy_eV_per_atom": -0.756, "energy_above_hull_meV_per_atom": 7, "cohesive_energy_eV_per_atom": 5.31, "band_gap_eV": 0.0, "states_at_fermi_level_per_eV_per_atom": 0.5, "unenhanced_sommerfeld_coefficient_mJ_per_K2_per_mol_of_atoms": 1.19, "density_g_per_cm3": 5.9, "volume_Å3_per_atom": 13.0, "magnetic_order": "ferromagnetic", "kind_of_order_is_decided_in_this_method": false, "net_moment_μB_per_formula_unit": 0.23, "dimensions_of_bonding": 3, "is_polar": false, "nearest_neighbours_Å": {"Ni–Si": 2.19, "Sc–Ni": 2.79, "Sc–Si": 2.8}, "neighbours": {"Sc1": "6 Ni (4 at 2.79 and 2 at 2.91 Å), 6 Si (2 at 2.84 and 4 at 2.88 Å) and 2 Sc at 3.65 Å [4 more Ni at 3.33 Å]", "Sc2": "6 Si (4 at 2.80 and 2 at 2.89 Å), 11 Ni at 2.90 to 3.25 Å and 2 Sc at 3.65 Å", "Ni1": "4 Si (2 at 2.23 and 2 at 2.41 Å), 4 Ni at 2.55 Å and 4 Sc at 3.05 Å", "Ni2": "4 Si (2 at 2.26 and 2 at 2.35 Å), 5 Ni (1 at 2.46, 2 at 2.55 and 2 at 2.66 Å) and 3 Sc (1 at 2.90, 1 at 2.91 and 1 at 3.16 Å)", "Ni3": "4 Si (1 at 2.19, 1 at 2.28 and 2 at 2.32 Å), 5 Ni (1 at 2.46 and 4 at 2.63 Å) and 3 Sc (2 at 2.93 and 1 at 3.14 Å) [distorted cuboctahedron]", "Ni4": "4 Si (1 at 2.27, 1 at 2.28 and 2 at 2.31 Å), 3 Ni (1 at 2.49 and 2 at 2.70 Å) and 5 Sc (2 at 3.00, 1 at 3.25 and 2 at 3.33 Å)", "Ni5": "4 Si (1 at 2.24, 2 at 2.35 and 1 at 2.41 Å), 5 Ni (1 at 2.49, 2 at 2.63 and 2 at 2.66 Å) and 3 Sc (2 at 2.79 and 1 at 3.19 Å)", "Si1": "6 Ni at 2.27 to 2.35 Å and 3 Sc (1 at 2.84 and 2 at 2.89 Å)", "Si2": "7 Ni at 2.19 to 2.35 Å, 2 Sc at 2.80 Å and 1 Si at 2.81 Å", "Si3": "5 Ni (2 at 2.26, 1 at 2.28 and 2 at 2.41 Å), 4 Sc (2 at 2.80 and 2 at 2.88 Å) and 1 Si at 2.81 Å"}, "lowest_mixture_of_other_formulas": [{"formula": "Sc6Ni18Si11", "space_group": "Immm", "share_of_atoms": 0.729, "formation_energy_eV_per_atom": -0.768, "structure_is_from": "the Materials Project"}, {"formula": "ScNi2Si2", "space_group": "I4/mmm", "share_of_atoms": 0.156, "formation_energy_eV_per_atom": -0.806, "structure_is_from": "the Materials Project"}, {"formula": "ScNi6Si4", "space_group": "P-6m2", "share_of_atoms": 0.115, "formation_energy_eV_per_atom": -0.673, "structure_is_from": "Alexandria"}], "energy_above_that_mixture_meV_per_atom": 7}, "structure": {"cell": {"a": 14.938, "b": 3.65, "c": 9.024, "beta": 108.02}, "sites": [["Sc", "2a", 0, 0, 0], ["Sc", "4i", 0.1556, 0, 0.6962], ["Ni", "2d", 0, 0.5, 0.5], ["Ni", "4i", 0.0437, 0, 0.3369], ["Ni", "4i", 0.2159, 0, 0.3924], ["Ni", "4i", 0.3202, 0, 0.0308], ["Ni", "4i", 0.38, 0, 0.8015], ["Si", "4i", 0.199, 0, 0.133], ["Si", "4i", 0.3616, 0, 0.5461], ["Si", "4i", 0.463, 0, 0.2203]], "relaxed_in": "r²SCAN", "before_relaxation": {"source": "a calculated one from the Alexandria database", "space_group": "C2/m", "cell": {"a": 15.096, "b": 3.674, "c": 9.081, "beta": 108.04}, "sites": [["Sc", "2a", 0, 0, 0], ["Sc", "4i", 0.1557, 0, 0.6974], ["Ni", "2d", 0, 0.5, 0.5], ["Ni", "4i", 0.0431, 0, 0.337], ["Ni", "4i", 0.2158, 0, 0.3925], ["Ni", "4i", 0.3199, 0, 0.0312], ["Ni", "4i", 0.3805, 0, 0.8019], ["Si", "4i", 0.1986, 0, 0.1327], ["Si", "4i", 0.3617, 0, 0.5449], ["Si", "4i", 0.4623, 0, 0.219]]}}, "notes_on_the_results": {"notes": ["The relaxed crystal is itself among the listed phases, one from Alexandria.", "The magnetic order is undecided, since the lowest states are too close to rank with confidence. DFT often gives a metal weak moments that the real one lacks, so this one's may not be real."]}, "run_times": {"relaxation_and_ground_state": ["The learned potential PET-OMat, first guess at the structure, which DFT may not use (18 atoms): 6 s on 4 vCPUs (AMD EPYC).", "r²SCAN single point, 12 runs: from 12 s (18 atoms, 144 k-points, light settings) to 4.1 min (36 atoms, 72 k-points, spin-polarised, light settings) on 4 vCPUs, summing to 20 min.", "r²SCAN single point (18 atoms, 432 k-points): 11 s on 16 vCPUs (AMD EPYC).", "r²SCAN relaxation, 2 runs (18 atoms): 38 s (180 k-points, spin-polarised, 5 steps) and 61 s (432 k-points, 4 steps) on 16 vCPUs.", "r²SCAN single point with band energies (18 atoms, 432 k-points, bands at 282 k-points, spin-polarised): 5 s on one H100 GPU.", "Together these used 1.8 vCPU-hours and 5 s of an H100."]}}